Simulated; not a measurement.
{"formula": "Ho3CrB7", "space_group": "Cmcm", "property": "magnetic ground state among collinear orders", "method": {"name": "r²SCAN", "program": "our DFT code", "known_error": "On metals of V to Ni other than oxides and halides in our tests, it told rightly whether a magnet has a net moment or is an antiferromagnet in 82 of 96, made strong magnets' net moments 14% too large on average, and gave moments to 13 of 22 that have no magnetic order. Its competing phases and elements may have used one too. Put on one zero, their energies agreed within 0.13 meV per atom in nine of ten, but about one magnetic run in fifty ended in another state."}, "notes": ["The moments are spins alone, and a site's is that within a sphere whose radius is about 0.4 of its atom's shortest bond.", "A label such as Ho1 counts that element's sites, in the structure's order.", "Ho is calculated as trivalent, with its 4f electrons held in the core, so their moment and levels are left out. Its PAW file is pslibrary's, regenerated with an added f projector that was set by agreement with VASP.", "r²SCAN can give a metal moments that are too large, or that the real one lacks, and can choose the wrong order."], "caution": "Some of these results are doubtful; see the notes after them.", "values": {"magnetic_order_without_4f_moments": "antiferromagnetic", "kind_of_order_is_decided_in_this_method": true, "net_moment_without_4f_moments_μB_per_formula_unit": 0.0, "site_moments_without_4f_moments_μB": {"Ho1": [0.07, -0.07], "Cr": [1.57, -1.57], "B1": [0.03, -0.03]}, "list_of_orders": [{"order": "the ground state's order (spins opposed in none of the Cr–Cr pairs at 3.43 Å, all at 4.95 Å and none at 7.92 Å)", "energy_meV_per_magnetic_atom": -10.0}, {"order": "parallel spins", "energy_meV_per_magnetic_atom": 0}, {"order": "spins opposed in none of the Cr–Cr pairs at 3.43 Å, all at 4.95 Å and all at 7.92 Å", "energy_meV_per_magnetic_atom": 5.7}, {"order": "spins opposed in none of the Cr–Cr pairs at 3.43 Å, half at 4.95 Å and half at 7.92 Å", "energy_meV_per_magnetic_atom": 25}, {"order": "spins opposed in all of the Cr–Cr pairs at 3.43 Å, none at 4.95 Å and half at 7.92 Å", "energy_meV_per_magnetic_atom": 70}]}, "structure": {"cell": {"a": 3.434, "b": 15.709, "c": 9.306}, "sites": [["Ho", "4c", 0, 0.2425, 0.25], ["Ho", "8f", 0, 0.1056, 0.5599], ["Cr", "4c", 0, 0.0532, 0.25], ["B", "4c", 0, 0.4581, 0.25], ["B", "8f", 0, 0.2731, 0.5329], ["B", "8f", 0, 0.3691, 0.651], ["B", "8f", 0, 0.4792, 0.5961]], "relaxed_in": "r²SCAN", "starting_structure": "a measured one from the Crystallography Open Database"}, "ground_state": {"method": "r²SCAN", "program": "our DFT code", "energy_above_hull_meV_per_atom": 0}, "notes_on_the_results": {"notes": ["By their coarse meshes of k-points, the list's energies can be several meV off.", "Spins are parallel out to 3.43 Å, and opposed in all of the Cr–Cr pairs at 4.94 Å and in all at 6.02 Å. The spins form (010) layers 1.7 to 6.2 Å apart, two up and two down.", "This is the lowest state found from 15 collinear starts. The list's distances and energies, per Cr, are from rougher runs with fewer k-points, on the structure relaxed from parallel spins. With the two compared states relaxed and with the full k-points, this state lies 9.5 meV per Cr below parallel spins. The list leaves out further states, from +29 up."]}}